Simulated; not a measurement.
{"material": "amorphous SiO₂/largely crystalline HfO₂ with an oxide layer of 50% Ge and 50% In", "family": "dipole layers between amorphous silica and largely crystalline hafnia", "design": {"dopant": "In", "codopant": "Ge", "share": 50}, "added_cations_1e14_per_cm2": {"Ge": 3.63, "In": 3.63}, "method": "Learned potentials made this structure. NEP89 quenched the two films, and PET-MAD relaxed them, and then, with every mass set to 25 u, melted the middle of the stack at 5000 K, held it at 3200 K for 4.5 ps, cooled it to 1400 K in 9 ps and then to 100 K, and relaxed it. r²SCAN at 500 eV (PAW, Γ point, dipole correction) then relaxed it for up to 12 steps, towards 0.12 eV/Å. Atoms tagged 0 stayed where the potentials put them, and those tagged 2 moved as one body. The undoped stacks' and crystalline oxides' values were calculated beforehand in the DFT code, with the same PAW files. A threshold shift is the vacuum step of a blank, which is the same stack with a layer of HfO₂, less this stack's.", "check_against_measurements": "This method missed its check: for six elements, differences between mean shifts were 0.32 V off, where 0.25 was allowed and predicting no change gives 0.44. That supports a large change's direction, and not its size. The other quantities are unchecked. No measured shift was compared for Ge. No measured shift was compared for In.", "limits": "There is no silicon channel, gate metal or fixed charge, and the layer was put at the interface by hand. The potentials have no explicit long-range electrostatics. PET-MAD's energies favour large dipoles more than r²SCAN's do, so it probably exaggerates differences between layers. The slab's free faces can set its gap. The melt's height is fixed by an assumed volume for each oxide, which the added thickness mostly repeats.", "note": "This is one small glass. Its step scatters from glass to glass by 0.6 to 1.2 V, depending on the layer, so only the mean of many is a prediction. A state's shares are as the DFT code divides it among the atoms, and another division would give other shares.", "zero_of_the_shifts": "The blank only adds HfO₂ to HfO₂, which should shift nothing, yet its vacuum step lies 0.26 ± 0.05 V from that of the stack with no layer, for an unknown cause. So the zero of these shifts is unsure by about that much, and those from the blank were mostly more negative than the measured ones. This layer's mean shift is negative from the blank and positive from the stack with no layer, so the calculation doesn't show which way it moves a threshold.", "threshold_shift_of_all_cells_V": {"mean": -0.031, "standard_error": 0.067, "cells": 126, "mean_from_the_stack_with_no_layer": 0.234}, "r2SCAN": {"vacuum_step_hafnia_less_silica_eV": -2.029, "slab_gap_eV": 3.358, "highest_filled_state_shares": {"O": 0.96, "Si": 0.03, "Hf": 0.0, "In": 0.01, "Ge": 0.0}, "lowest_empty_state_shares": {"O": 0.58, "Si": 0.01, "Hf": 0.07, "In": 0.23, "Ge": 0.12}, "threshold_shift_V": 0.536, "largest_force_left_eV_per_angstrom": 0.085, "dopants": {"Ge": {"effective_coordination_number": 4.08, "oxygen_bond_angstrom": 1.772, "share_of_its_oxygens_on_Si": 0.2, "share_of_its_oxygens_on_Hf": 0.53}, "In": {"effective_coordination_number": 4.83, "oxygen_bond_angstrom": 2.126, "share_of_its_oxygens_on_Si": 0.2, "share_of_its_oxygens_on_Hf": 0.6}}, "Si_O_Si_bridges": 45, "oxygens_on_one_Si": 6, "O_O_bonds": 0}, "HSE06_on_that_structure": {"vacuum_step_hafnia_less_silica_eV": -2.157, "slab_gap_eV": 4.498}, "structure_from_the_learned_potentials": {"cell_angstrom": [10.5, 10.5, 29.0], "elements": "O Si Si O O Si Si O O Si O O Si O O O O O Si O O O O O O O O O Si O O Si O O O Si Si O O O Si O O O Si O O Si O O Si Si Si O Si O O O O Si O O Si Si Si O Si Si O O O O Hf Hf O Hf Hf O O O Hf Hf O O O O O O O O O O Hf O O O Hf Hf Hf O O O O O O Hf O Hf O O O O O O O O O Hf Hf Hf O O O Hf O O O Hf O O Hf Hf Hf O O Hf O O Hf O O Hf O Hf In O Ge O Ge O O O O In In O O Ge O O O O Ge O O In", "tags": "1000101111101001001100001010101011101111000010000101110001101010001001101211121122121222121222211212211122211212112222212111111212112122221111221111111111111111111111", "positions_angstrom": [[0.046, 0.311, 9.704], [2.773, 7.508, 6.021], [5.548, 6.995, 6.825], [3.584, 1.217, 7.766], [2.485, 1.324, 10.089], [3.217, 6.475, 8.531], [10.465, 4.515, 10.325], [2.411, 3.591, 12.224], [4.402, 10.118, 9.947], [4.789, 9.773, 11.509], [8.275, 2.519, 9.126], [2.497, 7.604, 7.62], [0.914, 1.536, 10.359], [8.548, 8.969, 5.863], [0.393, 4.509, 6.599], [9.968, 7.803, 12.191], [6.854, 7.806, 7.337], [10.115, 5.268, 8.962], [3.881, 1.036, 9.343], [4.654, 8.169, 11.705], [9.142, 8.653, 8.433], [6.147, 5.694, 6.063], [2.276, 0.732, 5.633], [8.913, 0.657, 7.4], [0.645, 3.091, 9.902], [10.33, 0.14, 5.256], [0.591, 1.52, 11.964], [8.212, 4.478, 7.307], [9.614, 9.097, 13.107], [4.796, 1.503, 5.483], [9.127, 4.086, 11.154], [2.027, 4.667, 6.553], [3.085, 6.774, 10.073], [8.885, 10.139, 12.087], [5.095, 2.053, 9.7], [0.05, 9.358, 8.853], [5.346, 3.641, 9.502], [3.89, 0.079, 12.557], [6.321, 10.126, 11.888], [2.055, 7.706, 12.134], [6.69, 4.342, 6.764], [7.545, 0.778, 5.139], [4.416, 7.71, 5.868], [2.776, 3.269, 6.143], [7.653, 0.3, 11.312], [5.593, 3.934, 7.906], [2.401, 5.958, 5.585], [9.656, 5.201, 7.415], [9.346, 6.672, 6.804], [7.634, 1.914, 11.571], [8.824, 0.057, 5.868], [3.873, 4.22, 11.932], [0.71, 7.366, 11.27], [0.689, 8.247, 9.877], [1.202, 10.078, 5.961], [2.55, 5.073, 8.041], [4.798, 6.534, 8.185], [0.69, 5.724, 11.125], [4.098, 4.298, 10.296], [6.364, 1.635, 5.896], [6.656, 4.105, 10.342], [6.475, 1.238, 7.479], [7.938, 3.158, 10.588], [3.366, 1.736, 6.25], [7.773, 1.135, 8.462], [0.888, 9.844, 7.551], [3.462, 7.106, 11.608], [8.456, 7.984, 7.129], [6.737, 3.186, 5.651], [3.909, 5.774, 12.412], [7.592, 0.099, 9.689], [1.851, 8.677, 5.367], [4.54, 3.524, 19.616], [4.558, 2.149, 23.435], [3.335, 4.277, 15.346], [8.033, 5.533, 19.715], [1.166, 8.698, 19.658], [2.807, 1.0, 23.859], [2.79, 4.656, 20.168], [3.332, 9.165, 15.317], [2.805, 10.066, 22.331], [6.31, 10.065, 22.33], [0.376, 9.747, 13.843], [4.558, 3.402, 21.853], [3.06, 7.305, 19.741], [6.31, 8.692, 23.8], [9.808, 8.691, 23.811], [8.069, 8.654, 21.848], [7.729, 4.945, 17.91], [2.806, 6.253, 23.86], [5.456, 1.661, 15.525], [4.558, 0.677, 22.044], [9.805, 4.811, 22.336], [8.057, 5.93, 22.04], [6.309, 1.0, 23.858], [7.901, 10.345, 18.343], [2.327, 5.916, 18.472], [4.557, 7.399, 23.432], [7.52, 5.895, 16.286], [1.05, 8.653, 21.848], [8.06, 3.404, 21.851], [9.86, 9.735, 20.029], [6.015, 4.622, 15.582], [9.852, 4.666, 20.204], [1.057, 0.681, 22.042], [2.804, 4.813, 22.338], [4.556, 5.927, 22.045], [0.92, 3.381, 19.749], [6.193, 4.538, 20.22], [6.309, 3.441, 23.806], [2.748, 2.218, 19.518], [8.06, 0.68, 22.04], [2.302, 1.484, 14.34], [0.875, 7.21, 18.444], [1.057, 3.402, 21.856], [2.804, 8.693, 23.8], [6.308, 6.252, 23.858], [8.06, 2.147, 23.433], [6.308, 4.814, 22.335], [7.958, 8.802, 19.705], [4.559, 8.652, 21.848], [3.07, 6.701, 16.726], [8.284, 2.032, 17.051], [6.607, 1.036, 17.166], [2.916, 1.026, 16.67], [1.357, 4.165, 17.886], [4.29, 4.763, 17.981], [8.059, 7.399, 23.431], [2.946, 9.821, 20.184], [9.803, 3.439, 23.809], [9.79, 0.632, 18.09], [3.261, 0.582, 18.566], [1.054, 7.4, 23.432], [6.461, 7.238, 19.592], [9.804, 6.248, 23.86], [9.808, 10.061, 22.333], [9.808, 0.996, 23.861], [1.055, 5.928, 22.044], [4.8, 8.292, 19.849], [5.389, 6.922, 16.093], [8.072, 2.384, 14.22], [9.338, 3.01, 15.462], [2.808, 3.442, 23.811], [1.057, 2.146, 23.438], [6.197, 3.078, 14.161], [4.982, 3.311, 12.636], [8.315, 9.06, 15.842], [8.077, 7.694, 16.884], [4.113, 8.137, 16.475], [8.923, 4.924, 15.415], [5.145, 1.748, 18.551], [6.176, 9.77, 20.258], [10.225, 1.945, 19.438], [2.026, 2.939, 16.157], [1.212, 10.382, 15.579], [1.292, 10.18, 18.235], [4.44, 9.144, 17.918], [1.469, 2.457, 13.125], [9.804, 9.786, 16.44], [6.822, 9.976, 15.924], [0.277, 1.727, 16.485], [9.043, 7.184, 19.632], [4.442, 5.254, 16.238], [8.518, 8.524, 14.198], [0.531, 3.306, 14.349], [4.153, 0.452, 14.506]]}, "structure_after_r2SCAN": {"cell_angstrom": [10.5, 10.5, 29.0], "elements": "O Si Si O O Si Si O O Si O O Si O O O O O Si O O O O O O O O O Si O O Si O O O Si Si O O O Si O O O Si O O Si O O Si Si Si O Si O O O O Si O O Si Si Si O Si Si O O O O Hf Hf O Hf Hf O O O Hf Hf O O O O O O O O O O Hf O O O Hf Hf Hf O O O O O O Hf O Hf O O O O O O O O O Hf Hf Hf O O O Hf O O O Hf O O Hf Hf Hf O O Hf O O Hf O O Hf O Hf In O Ge O Ge O O O O In In O O Ge O O O O Ge O O In", "tags": "1000101111101001001100001010101011101111000010000101110001101010001001101211121122121222121222211212211122211212112222212111111212112122221111221111111111111111111111", "positions_angstrom": [[0.015, 0.314, 9.682], [2.773, 7.508, 6.021], [5.548, 6.995, 6.825], [3.584, 1.217, 7.766], [2.443, 1.353, 10.082], [3.217, 6.475, 8.531], [10.425, 4.519, 10.329], [2.231, 3.664, 12.183], [4.331, 10.113, 9.94], [4.697, 9.796, 11.509], [8.25, 2.522, 9.132], [2.497, 7.604, 7.62], [0.868, 1.543, 10.334], [8.548, 8.969, 5.863], [0.393, 4.509, 6.599], [9.866, 7.8, 12.206], [6.854, 7.806, 7.337], [10.115, 5.268, 8.962], [3.839, 1.045, 9.345], [4.561, 8.197, 11.756], [9.142, 8.653, 8.433], [6.147, 5.694, 6.063], [2.276, 0.732, 5.633], [8.913, 0.657, 7.4], [0.594, 3.097, 9.886], [10.33, 0.14, 5.256], [0.494, 1.52, 11.926], [8.212, 4.478, 7.307], [9.45, 9.084, 13.111], [4.796, 1.503, 5.483], [9.082, 4.086, 11.147], [2.027, 4.667, 6.553], [3.055, 6.797, 10.069], [8.79, 10.142, 12.073], [5.05, 2.06, 9.714], [0.05, 9.358, 8.853], [5.3, 3.645, 9.496], [3.779, 0.136, 12.513], [6.228, 10.15, 11.877], [1.973, 7.704, 12.148], [6.69, 4.342, 6.764], [7.545, 0.778, 5.139], [4.416, 7.71, 5.868], [2.776, 3.269, 6.143], [7.564, 0.313, 11.302], [5.593, 3.934, 7.906], [2.401, 5.958, 5.585], [9.656, 5.201, 7.415], [9.346, 6.672, 6.804], [7.571, 1.924, 11.566], [8.824, 0.057, 5.868], [3.723, 4.229, 11.877], [0.623, 7.377, 11.292], [0.656, 8.259, 9.905], [1.202, 10.078, 5.961], [2.55, 5.073, 8.041], [4.798, 6.534, 8.185], [0.615, 5.74, 11.145], [4.025, 4.306, 10.254], [6.364, 1.635, 5.896], [6.602, 4.106, 10.352], [6.475, 1.238, 7.479], [7.888, 3.163, 10.584], [3.366, 1.736, 6.25], [7.773, 1.135, 8.462], [0.888, 9.844, 7.551], [3.382, 7.124, 11.612], [8.456, 7.984, 7.129], [6.737, 3.186, 5.651], [3.82, 5.772, 12.39], [7.553, 0.102, 9.683], [1.851, 8.677, 5.367], [4.149, 3.542, 19.529], [4.147, 2.118, 23.344], [3.027, 4.333, 15.262], [7.635, 5.531, 19.628], [0.774, 8.693, 19.546], [2.396, 0.969, 23.769], [2.392, 4.682, 20.071], [3.044, 9.241, 15.261], [2.394, 10.035, 22.241], [5.899, 10.033, 22.24], [0.191, 9.718, 13.89], [4.146, 3.37, 21.763], [2.638, 7.326, 19.65], [5.899, 8.661, 23.71], [9.397, 8.66, 23.721], [7.658, 8.622, 21.758], [7.353, 5.027, 17.802], [2.394, 6.222, 23.77], [5.144, 1.764, 15.516], [4.147, 0.646, 21.954], [9.394, 4.78, 22.246], [7.646, 5.898, 21.95], [5.898, 0.968, 23.768], [7.519, 10.402, 18.282], [1.946, 5.951, 18.345], [4.146, 7.368, 23.341], [7.216, 5.976, 16.174], [0.638, 8.622, 21.758], [7.649, 3.372, 21.761], [9.469, 9.72, 19.924], [5.713, 4.698, 15.502], [9.441, 4.64, 20.113], [0.646, 0.649, 21.952], [2.393, 4.781, 22.248], [4.145, 5.895, 21.955], [0.545, 3.418, 19.657], [5.803, 4.534, 20.137], [5.898, 3.41, 23.716], [2.374, 2.243, 19.448], [7.648, 0.649, 21.949], [2.078, 1.555, 14.308], [0.48, 7.218, 18.318], [0.645, 3.371, 21.765], [2.392, 8.661, 23.709], [5.896, 6.22, 23.768], [7.648, 2.116, 23.343], [5.896, 4.782, 22.245], [7.565, 8.795, 19.592], [4.147, 8.62, 21.758], [2.745, 6.76, 16.652], [7.973, 2.109, 17.026], [6.288, 1.123, 17.124], [2.601, 1.076, 16.652], [0.973, 4.196, 17.789], [3.931, 4.783, 17.887], [7.648, 7.368, 23.341], [2.538, 9.829, 20.105], [9.392, 3.408, 23.719], [9.418, 0.678, 18.017], [2.926, 0.609, 18.527], [0.643, 7.369, 23.342], [6.061, 7.224, 19.505], [9.393, 6.216, 23.77], [9.397, 10.03, 22.243], [9.396, 0.965, 23.77], [0.644, 5.897, 21.954], [4.41, 8.27, 19.767], [5.07, 6.978, 16.019], [7.817, 2.407, 14.22], [9.084, 3.087, 15.419], [2.396, 3.411, 23.72], [0.645, 2.115, 23.347], [5.954, 3.121, 14.136], [4.782, 3.261, 12.576], [7.959, 9.13, 15.761], [7.687, 7.792, 16.845], [3.797, 8.183, 16.397], [8.643, 4.997, 15.358], [4.788, 1.777, 18.513], [5.769, 9.751, 20.164], [9.938, 1.909, 19.408], [1.738, 2.986, 16.097], [0.936, 10.422, 15.619], [0.945, 10.164, 18.108], [4.082, 9.167, 17.864], [1.277, 2.533, 13.084], [9.42, 9.875, 16.376], [6.486, 10.082, 15.825], [-0.028, 1.778, 16.444], [8.655, 7.182, 19.567], [4.132, 5.306, 16.155], [8.273, 8.542, 14.147], [0.265, 3.349, 14.273], [3.901, 0.51, 14.465]]}, "run_times": ["melt and quench of 2 cells with the learned potential PET-MAD, 64 runs (166 atoms): 2,093 to 8,731 s each on 4 vCPUs (AMD EPYC, Intel Xeon).", "r²SCAN relaxation, 128 runs (166 atoms): 123 to 1,197 s each on 16 vCPUs (AMD EPYC, Intel Xeon).", "HSE06 single point, 4 runs (166 atoms): 577 to 977 s each on 16 vCPUs (AMD EPYC, Intel Xeon)."]}